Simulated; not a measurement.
{"formula": "Mg2Mn3VS8", "space_group": "C2/m", "property": "orbital make-up of the electronic states", "method": {"name": "r²SCAN, with Löwdin's projections of the states", "program": "our DFT code", "known_error": "In our tests on 61 crystals, our DFT code and VASP agreed within 0.05 eV on a centre and 1 point on a share nine times in ten, but another choice of orbitals often changes a share by 10 to 60% of itself, and typically moves a centre by 0.1 eV, or by 0.3 for an early metal's d and 0.7 for a metal's p."}, "notes": ["Our DFT code projects the states on free atoms' orbitals, made orthogonal by Löwdin's method, and our own script averages over energy, so counts and shares are approximate.", "A shell's centre is the mean energy of the middle 80% of its filled states, over all its element's atoms, and its marks are the means around their 10% and 90% points. Its count includes its share of the bonds, so a formally empty shell has one too.", "Energies are from the valence-band top, and states are counted down to −12 eV, or −17 for V 3d and S 3p. A shell may have gaps between its marks, so its centre is a mean and needn't be a level. Weight in a distant band can pull a mark far out, and the centre too.", "The shares of the highest filled and the lowest empty state are means over any states that are degenerate with them. Those within 0.3 eV can differ, since a flatter band nearby can outweigh that state.", "The rest of the states lies in shells that aren't named, such as most elements' outer s, or in no orbital, as between the atoms. Most metals' empty p shells aren't projected on, so their neighbours' counts and shares take in part of that weight.", "The remaining notes are on the crystal's structure and ground state.", "r²SCAN can choose the wrong magnetic order, or give one to a crystal that really has none."], "caution": "The crystal's structure or ground state is in some doubt; see the notes after the results.", "structure": {"cell": {"a": 13.082, "b": 7.029, "c": 6.986, "beta": 122.07}, "sites": [["Mg", "4i", 0.3711, 0, 0.1139], ["Mn", "2a", 0, 0, 0], ["Mn", "4f", 0.25, 0.25, 0.5], ["V", "2c", 0, 0, 0.5], ["S", "4i", 0.2237, 0, 0.7061], ["S", "4i", 0.2413, 0, 0.2664], ["S", "8j", 0.0093, 0.2322, 0.253]], "relaxed_in": "r²SCAN", "starting_structure": "a calculated one from the Materials Project"}, "values": {"filled_shells": {"Mn 3d": {"electrons_per_atom": 5.2, "centre_eV": -3.37, "lower_mark_eV": -4.8, "upper_mark_eV": -1.5}, "V 3d": {"electrons_per_atom": 3.6, "centre_eV": -1.99, "lower_mark_eV": -5.4, "upper_mark_eV": -0.3}, "S 3p": {"electrons_per_atom": 5.0, "centre_eV": -3.16, "lower_mark_eV": -5.1, "upper_mark_eV": -1.2}}, "shares_within_0.3_eV_of_the_valence_band_top_percent": {"S 3p": 44, "V 3d": 36, "Mn 3d": 17, "the rest": 4}, "shares_within_0.3_eV_of_the_conduction_band_bottom_percent": {"S 3p": 42, "Mn 3d": 28, "V 3d": 23, "the rest": 7}, "shares_of_the_highest_filled_state_percent": {"S 3p": 61, "Mn 3d": 27, "V 3d": 9, "the rest": 2}, "shares_of_the_lowest_empty_state_percent": {"S 3p": 49, "Mn 3d": 35, "V 3d": 5, "the rest": 11}, "other_spins_edge_below_the_valence_band_top_eV": 0.28, "other_spins_edge_above_the_conduction_band_bottom_eV": 0.21, "top_and_bottom_have_opposite_spins": false}, "ground_state": {"method": "r²SCAN", "program": "our DFT code", "energy_above_hull_meV_per_atom": 54, "magnetic_order": "ferrimagnetic"}, "notes_on_the_results": {"notes": ["The remaining notes are on the crystal's structure and ground state.", "The crystal's relaxation began in space group R-3m with 14 atoms in the primitive cell, and didn't keep that symmetry.", "Against the structure on which the magnetic orders were first compared, the lowest one's relaxation strains the crystal by up to 7.6% and shifts atoms by up to 0.14 Å.", "Calculated moments can open a gap as narrow as this crystal's in one that is really a metal, as r²SCAN's do in TaSe₂, though a real gap may also be wider."]}, "run_times": {"this_property": ["Our DFT code, r²SCAN single point with density of states (14 atoms, 180 k-points, 10×10×10 k-mesh for the density of states, spin-polarised): 1.7 min on 16 vCPUs (AMD EPYC)."]}}